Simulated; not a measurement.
{"formula": "Ba6BiB3S12", "space_group": "P2_1/c", "property": "relaxed structure and ground state", "method": {"name": "r²SCAN0", "program": "dft", "in_general": "The crystal is relaxed with density functional theory in a plane-wave PAW code, using r²SCAN0, a hybrid of r²SCAN with a quarter of exact exchange, with spin. DFT starts from a learned potential's guess (PET-MAD or PET-OMat) where that lies near the starting structure, and from the starting structure too where the guess goes far. A few collinear magnetic orders are tried wherever a moment survives, and the relaxation keeps the starting symmetry unless such an order lowers it. All this is at 0 K, for perfectly ordered crystals, without zero-point energy, spin–orbit coupling, a Hubbard U or long-range dispersion forces. Here r²SCAN relaxes each crystal first and searches its magnetic orders. r²SCAN0 then relaxes it again on a coarser k-mesh, and its energy is corrected to the usual mesh by the change that r²SCAN shows between the two. In HSE06, where we tested it, that leaves an error of about 2 meV per atom in an insulator, and up to 20 in a metal. Where both functionals give a crystal no moments and a gap of over 0.15 eV, and r²SCAN shows that the coarser mesh displaces its structure, that is corrected in the same way.", "caveats": ["Here k is in the reciprocal axes of the conventional cell. r²SCAN0 is meant for wide gaps. In our tests, those that it put under 5 eV were 0.8 eV too wide on average.", "Spin–orbit coupling, which is left out, may narrow this gap. In our tests on 266 insulators with bismuth, pooled over methods from PBE and r²SCAN to hybrids and G₀W₀, it took 0.45 eV off the gap in the median, and up to 1.7."]}, "structure": {"cell": {"a": 12.973, "b": 21.188, "c": 8.479, "beta": 101.86}, "sites": [["Ba", "4e", 0.0119, 0.1566, 0.3641], ["Ba", "4e", 0.1096, 0.633, 0.6623], ["Ba", "4e", 0.2628, 0.0821, 0.0612], ["Ba", "4e", 0.2681, 0.0115, 0.5526], ["Ba", "4e", 0.3678, 0.6384, 0.4061], ["Ba", "4e", 0.4874, 0.6655, 0.9696], ["Bi", "4e", 0.259, 0.2486, 0.7369], ["B", "4e", 0.0565, 0.0068, 0.7682], ["B", "4e", 0.2407, 0.7213, 0.0278], ["B", "4e", 0.4718, 0.5306, 0.7339], ["S", "4e", 0.0785, 0.0169, 0.242], ["S", "4e", 0.0924, 0.0852, 0.709], ["S", "4e", 0.1066, 0.2054, 0.0299], ["S", "4e", 0.1444, 0.7337, 0.3914], ["S", "4e", 0.1627, 0.5474, 0.347], ["S", "4e", 0.2273, 0.6364, 0.0327], ["S", "4e", 0.2624, 0.1519, 0.4151], ["S", "4e", 0.3382, 0.556, 0.7319], ["S", "4e", 0.3531, 0.7423, 0.6583], ["S", "4e", 0.4048, 0.2064, 0.1112], ["S", "4e", 0.4344, 0.0873, 0.8141], ["S", "4e", 0.4926, 0.5497, 0.2073]], "relaxed_in": "r²SCAN0", "starting_structure": "a measured one from the Crystallography Open Database", "before_relaxation": {"space_group": "P2_1/c", "cell": {"a": 12.946, "b": 21.17, "c": 8.421, "beta": 101.69}, "sites": [["Ba", "4e", 0.0121, 0.1581, 0.3697], ["Ba", "4e", 0.1096, 0.6322, 0.659], ["Ba", "4e", 0.2637, 0.0824, 0.0614], ["Ba", "4e", 0.2684, 0.012, 0.5496], ["Ba", "4e", 0.369, 0.6377, 0.4052], ["Ba", "4e", 0.4862, 0.6665, 0.9697], ["Bi", "4e", 0.26, 0.247, 0.738], ["B", "4e", 0.057, 0.0057, 0.7698], ["B", "4e", 0.2371, 0.7207, 0.0279], ["B", "4e", 0.472, 0.5306, 0.7349], ["S", "4e", 0.0785, 0.0187, 0.2383], ["S", "4e", 0.0923, 0.0848, 0.7096], ["S", "4e", 0.1096, 0.2049, 0.0266], ["S", "4e", 0.135, 0.7372, 0.3934], ["S", "4e", 0.1645, 0.5486, 0.3459], ["S", "4e", 0.2303, 0.6353, 0.0316], ["S", "4e", 0.2629, 0.1525, 0.4189], ["S", "4e", 0.3371, 0.5563, 0.7297], ["S", "4e", 0.3468, 0.74, 0.659], ["S", "4e", 0.4086, 0.206, 0.1158], ["S", "4e", 0.4334, 0.0874, 0.8146], ["S", "4e", 0.4934, 0.5497, 0.2036]]}}, "values": {"volume_Å3_per_atom": 25.92, "density_g_per_cm3": 4.22, "formation_energy_eV_per_atom": -1.711, "band_gap_eV": 4.43, "least_direct_gap_eV": 4.43, "magnetic_order": "none"}, "measured": ["The calculation began from the structure of COD 4342933 (Li et al., Inorganic Chemistry, 2015, doi:10.1021/acs.inorgchem.5b00189)."], "notes_on_the_results": {"notes": ["Relaxed Ba₆BiB₃S₁₂: space group P2_1/c, 88 atoms in the primitive cell, 25.92 Å³ per atom, 4.22 g/cm³", "Neighbours: Ba1 has 9 S (8 at 3.11 to 3.47 and 1 at 3.94 Å). Ba2 has 9 S (8 at 3.20 to 3.42 and 1 at 3.92 Å) [1 more S at 4.51 Å]. Ba3 and Ba6 have 9 S at 3.17 to 3.65 Å. Ba4 has 8 S at 3.18 to 3.36 Å. Ba5 has 9 S at 3.10 to 3.51 Å. Bi has 5 S (3 at 2.54 to 2.59 and 2 at 3.42 to 3.46 Å) [BiS₃ trigonal pyramid; 1 more S at 3.60 Å]. B1, B2 and B3 have 3 S at 1.79 to 1.82 Å. S1, S2, S11 and S12 have 1 B at 1.81 to 1.82 Å and 4 Ba at 3.17 to 3.44 Å. S3 and S10 have 1 Bi at 2.54 to 2.55 Å and 4 Ba at 3.19 to 3.65 Å. S4 and S9 have 1 B at 1.79 to 1.81 Å and 5 Ba (4 at 3.10 to 3.51 and 1 at 3.92 to 3.94 Å). S5, S6 and S8 have 1 B at 1.81 Å and 5 Ba at 3.18 to 3.58 Å. S7 has 2 Bi at 2.59 and 3.42 Å and 4 Ba (2 at 3.19, 1 at 3.20 and 1 at 3.35 Å). The shortest Ba–B distance is 3.47 Å and Ba–Bi 3.89 Å.", "DFT ends in this structure both from the starting structure and from a learned potential's guess. Those two relaxations were in r²SCAN, from whose result r²SCAN0 went on.", "Formation energy: −1.711 eV per atom, from bcc Ba (space group Im-3m), rhombohedral Bi (space group R-3m), α-rhombohedral B (space group R-3m) and orthorhombic S₈ (space group Fddd).", "Magnetism: no moments.", "r²SCAN had relaxed the crystal to 26.04 Å³ per atom.", "Band gap (r²SCAN0): 4.43 eV, direct, at a point near k = (0.11, 0, −0.15). Spin–orbit coupling, which is left out, may narrow this gap. In our tests on 266 insulators with bismuth, pooled over methods from PBE and r²SCAN to hybrids and G₀W₀, it took 0.45 eV off the gap in the median, and up to 1.7. On this structure r²SCAN's gap is 2.94 eV, from the zone-boundary point k = (0.5, 0, 0) to a point near k = (0.07, 0.05, −0.15), and its least direct gap is 2.96 eV. Here k is in the reciprocal axes of the conventional cell. r²SCAN0 is meant for wide gaps. In our tests, those that it put under 5 eV were 0.8 eV too wide on average."]}, "run_times": {"this_calculation": ["The learned potential PET-MAD, first guess at the structure, which DFT may not use (88 atoms): 37 s on 4 vCPUs (AMD EPYC).", "r²SCAN single point, 5 runs (88 atoms): from 17 s (4 k-points) to 1.9 min (24 k-points) on 16 vCPUs, summing to 4.6 min.", "r²SCAN relaxation, 3 runs (88 atoms): from 30 s (4 k-points, 5 steps) to 3.3 min (6 k-points, 6 steps) on 16 vCPUs, summing to 4.7 min.", "r²SCAN0 relaxation (88 atoms, 4 k-points, 7 steps): 8.1 min on 32 vCPUs (Intel Xeon).", "r²SCAN single point with band energies, 4 runs (88 atoms, 6 k-points): from 40 s (bands at 10 k-points) to 2.5 min (bands at 49 k-points) on 16 vCPUs (AMD EPYC), summing to 6.6 min.", "r²SCAN0 single point with band energies (88 atoms, 3 k-points, bands at 3 k-points): 4.0 min on 32 vCPUs (Intel Xeon).", "Together these used 11 vCPU-hours."]}}